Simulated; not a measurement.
{"step": "cyclo[CH(SiCl)CHCHCHCH]* → cyclo[CH(Si)CHCHCHCH]* + Cl*", "face": "CoSi(100)", "about": "Part of a network of reactions for the thermal atomic layer deposition of CoSi on itself. The slab was cut from the crystal at rev-vdW-DF2's lattice (a = 4.419 Å), and is 7.5 Å thick, with its lowest 50% of atoms held and Co and Si outermost. In rev-vdW-DF2 it had the lowest surface energy, by only 1 to 3%, of 29 endings of 6 low-index faces that aren't polar, each in its smallest cell, at chemical potentials midway between those of the film's equilibria with its two neighbouring solids. In rev-vdW-DF2's tests of this slab with Cl, CO and an adatom, a finer k-mesh than the energies' moved an energy of adsorption by up to 0.008 eV (0.5%), a wider cell (where the site was the same) by 0.005 eV (0.3%), and more held layers by 0.01 eV (0.7%), where the percentages are of those energies' mean size. The clean slab has no moment in rev-vdW-DF2, but r²SCAN+rVV10 has a magnetic state that is 20 meV an atom lower, which isn't used.", "method": "Plane-wave PAW DFT in our DFT code. rev-vdW-DF2 made the structures and vibrations, from starts that learned potentials proposed, and r²SCAN+rVV10, optB88-vdW and RPBE are single points on those structures. optB88-vdW is close kin to rev-vdW-DF2, so their agreement shows little, and RPBE has no dispersion, so it binds large fragments too weakly. A star marks what is adsorbed. Each fragment is alone in its cell on a clean face, where a film that grows is crowded and rough. Energies are electronic, with no zero-point energy unless they say so. The slab is Co48Si48, with its lowest 48 atoms held, in a cell of 1.17 nm² by 25 Å, with a dipole correction. Its k-mesh is 2×2 shifted for structures and 3×3 for energies, which are extrapolated from a Gaussian smearing of 0.2 eV. Each energy had a search for lower electronic states. rev-vdW-DF2's also tested for a magnet, and the other methods have spin only where it found one. Wavenumbers are with the slab held still, so by the reduced mass the stretch of a bond to one of its atoms is too low, by up to about half where that atom is much the lighter. Reactants and products are each at their lowest found, and apart, from runs that aren't among those timed here. Atoms count as bonded within 1.22 times the sum of their covalent radii plus 0.1 Å, and hollows of different stacking aren't told apart.", "search": "The learned potential PET-MAD began 18 scans and 40 guesses with the bonds half made, and refined the lowest, which it also tried at 24 other places. Another learned potential climbed from 32 copies of the lowest tops. DFT tried 4 of the lowest paths, and a lower one may exist. Moves between sites and conformers are taken to be faster than the step. One calculator jumped between all these structures, which is the likely cause of any warning on its trajectory's energy.", "known_errors": ["Against 15 barriers of small molecules on Ru, Rh, Ir and NiAl, derived from measurements (three are those of functionals that match molecular beams, one of them RPBE), the mean absolute error was 0.41 eV (46% of the mean size) in rev-vdW-DF2, 0.50 (55%) in r²SCAN+rVV10, 0.35 (39%) in optB88-vdW and 0.16 (18%) in RPBE. On average rev-vdW-DF2 put the 7 from the gas 0.56 eV (77%) too low, the 5 splittings on the surface 0.29 eV (31%) too low and the 3 recombinations 0.28 eV (22%) too high. In rev-vdW-DF2, 29 differences between them of over 0.2 eV (0.87 on average) were 58% off, and 86% had the right sign. So rev-vdW-DF2 missed our pass mark (0.2 eV and 25%, with differences under 50% off and 85% right in sign). RPBE met it. Trends between faces are barely tested. No measured case had a halogen, a precursor or a large ligand, or was on Mo or a silicide.", "A random 162 steps were searched again on PET-MAD alone, about three times as hard and from another seed. In rev-vdW-DF2 its top was over 0.1 eV lower (about 14% of a typical barrier) in 24, and that much higher in 11. Only 10 of the lower ones were converged saddles that lead to the products, and those were at most 0.5 eV lower.", "As a test of the program alone, VASP made r²SCAN+rVV10 single points on the same structures for 1099 steps of smaller fragments without spin. Its barriers differed from our DFT code's by a mean 0.004 eV (0.6% of their mean size), and by at most 0.03."], "outcome": "The top is a saddle that was converged on DFT's forces, with a negative curvature along its mode. DFT relaxations from its two sides gave the structures before and after it. Those could stop at 0.05 eV/Å, so either may be a shelf and no true minimum. The saddle's mode hardly changes the reacting Cl–Si distance, so it's mainly another motion, such as a turn, a slide or an approach to the slab.", "top_above_the_reactants_eV": {"rev-vdW-DF2": 0.52, "r²SCAN+rVV10": 0.57, "optB88-vdW": 0.47, "RPBE": 0.44, "range": "0.13 eV, 26% of their mean size (0.10 eV without RPBE)"}, "reaction_energy_eV": {"rev-vdW-DF2": 0.24, "r²SCAN+rVV10": 0.25, "optB88-vdW": 0.3, "RPBE": 0.29, "range": "0.06 eV, 22% of their mean size (0.06 eV without RPBE)", "signs": "agree"}, "rates": {"about": "By transition-state theory, at kT/h over the highest in free energy of the top and the two sides, with no tunnelling, diffusion or count of equivalent paths. Where two fragments meet, a constant is per site, and is to be multiplied by both coverages. The adsorbate's atoms vibrate harmonically on a rigid slab, with imaginary modes and those under 50 cm⁻¹ raised to that, which understates the entropy of what is loosely bound.", "°C": [200, 300, 400], "forward": {"rev-vdW-DF2_zero_point_change_to_the_top_eV": -0.01, "rev-vdW-DF2_prefactor_over_the_top_at_300_°C_per_s": "9.3e+12", "log10_rate_constant_per_s": {"rev-vdW-DF2": [7.6, 8.5, 9.2], "r²SCAN+rVV10": [7.0, 8.1, 8.8], "optB88-vdW": [8.1, 9.0, 9.6], "RPBE": [8.4, 9.2, 9.8], "range": [1.4, 1.1, 1.0], "range_without_RPBE": [1.1, 0.9, 0.8]}}, "backward": {"rev-vdW-DF2_zero_point_change_to_the_top_eV": -0.01, "rev-vdW-DF2_prefactor_over_the_top_at_300_°C_per_s": "3.8e+13", "log10_rate_constant_per_s": {"rev-vdW-DF2": [10.7, 11.3, 11.7], "r²SCAN+rVV10": [10.3, 10.9, 11.3], "optB88-vdW": [11.9, 12.3, 12.5], "RPBE": [12.1, 12.4, 12.6], "range": [1.8, 1.5, 1.3], "range_without_RPBE": [1.6, 1.4, 1.2]}}}, "in_rev-vdW-DF2": {"apart": {"cyclo[CH(SiCl)CHCHCHCH]*": "Cl to 1 Co; Si to 2 Co and 3 Si; C to 1 Co (×2)", "Cl*": "Cl to 1 Co and 1 Si", "cyclo[CH(Si)CHCHCHCH]*": "Si to 2 Co and 3 Si; C to 1 Co (×3); C to 1 Si"}, "along_the_path": {"before": {"eV_against_the_top_on_the_structures_mesh": -0.4, "parting_Cl1–Si2_Å": 2.31, "bonded": "Cl to 1 Co; Si to 2 Co and 3 Si; C to 1 Co (×2)"}, "top": {"eV_against_the_top_on_the_structures_mesh": 0.0, "parting_Cl1–Si2_Å": 3.97, "bonded": "Cl to 1 Co; Si to 2 Co and 3 Si; C to 1 Co (×2)"}, "after": {"eV_against_the_top_on_the_structures_mesh": -0.01, "parting_Cl1–Si2_Å": 4.08, "bonded": "Cl to 1 Co; Si to 2 Co and 3 Si; C to 1 Co (×2)"}}, "at_the_top": {"bonds_to_the_slab_Å": {"Cl1–Co(s)": [2.22], "Si2–Co(s)": [2.23, 2.26], "Si2–Si(s)": [2.58, 2.69, 2.71], "C5–Co(s)": [2.21], "C7–Co(s)": [2.15]}, "own_bonds_Å": {"Si2–C3": 1.95, "C3–C5": 1.52, "C5–C7": 1.42, "C7–C9": 1.46, "C3–C11": 1.49, "C9–C11": 1.36}, "bader_charge_e": -0.31, "bader_charges_e": {"Cl1": -0.57, "Si2": 0.86, "C3": -0.57, "C5": -0.15, "C7": -0.11, "C9": -0.03, "C11": -0.05}, "work_function_eV": {"clean": 4.79, "with_it": 4.7}, "d_band_centre_of_the_bonded_atoms_when_clean_eV": -1.12, "largest_move_of_a_slab_atom_Å": 0.26, "wavenumbers_cm-1": "25 66 68 103 112 171 180 238 256 266 286 438 556 665 745 756 795 832 869 913 931 950 983 1024 1041 1081 1182 1233 1326 1345 1514 2956 3076 3091 3105 3124", "structure_Å": "Cl1 0.00 0.00 2.28; Si2 -1.22 -3.62 1.20; C3 -0.51 -4.68 2.68; H4 -1.10 -4.41 3.57; C5 -0.72 -6.11 2.24; H6 -1.65 -6.63 2.47; C7 0.54 -6.76 2.24; H8 0.69 -7.82 2.49; C9 1.56 -5.77 2.60; H10 2.62 -5.99 2.66; C11 0.97 -4.57 2.87; H12 1.47 -3.65 3.16; Co(s) -0.07 -0.36 0.09; Co(s) -0.60 -4.13 -0.91; Si(s) -1.68 -1.79 -0.71; Si(s) -2.24 -5.63 -0.06; Si(s) 0.96 -2.50 0.06; Co(s) -3.08 -3.45 -0.01; Co(s) -0.07 -6.59 0.19"}}, "doubts": ["Some of these results are doubtful; see the notes after them."], "notes_on_the_results": {"doubts": ["On a rigid slab the saddle has no imaginary mode, so its lowest one is left out of the rates."]}, "run_times": ["a search for a fragment's poses with the learned potential PET-MAD (108 atoms): 1,024 s on 16 vCPUs (AMD EPYC).", "a search for a step's saddles with the learned potential PET-MAD (108 atoms): 1,303 s on 16 vCPUs (AMD EPYC).", "rev-vdW-DF2 search for a saddle and its ends in our DFT code, with the learned potential PET-MAD choosing the steps, 2 runs (108 atoms): 629 to 1,044 s each on 16 vCPUs (AMD EPYC).", "rev-vdW-DF2 relaxation of a slab in our DFT code (96 atoms): 26 s on 16 vCPUs (AMD EPYC).", "rev-vdW-DF2 single point on a slab in our DFT code, with a search for lower electronic states, 3 runs (96 to 108 atoms): 18 to 674 s each on 16 vCPUs (AMD EPYC).", "r²SCAN+rVV10 single point on a slab in our DFT code, with a search for lower electronic states, 2 runs (96 to 108 atoms): 173 to 264 s each on 16 vCPUs (AMD EPYC).", "optB88-vdW single point on a slab in our DFT code, with a search for lower electronic states, 2 runs (96 to 108 atoms): 42 to 84 s each on 16 vCPUs (AMD EPYC).", "RPBE single point on a slab in our DFT code, with a search for lower electronic states, 2 runs (96 to 108 atoms): 36 to 68 s each on 16 vCPUs (AMD EPYC).", "searches for saddles and their ends with a learned potential, and not DFT (108 atoms): 21 s on one shared H100.", "rev-vdW-DF2 force constants of an adsorbate by finite differences in our DFT code, 2 runs (108 atoms): 831 to 1,005 s each on 16 vCPUs (AMD EPYC, Intel Xeon)."]}